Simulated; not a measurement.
{"formula": "RbSnGeTe3", "space_group": "Cmcm", "property": "optical response and colour of a metal", "method": {"name": "r²SCAN+rVV10", "program": "dft", "known_error": "In our tests on 21 metals, its reflectance near 633 nm missed the measured one by 4 percentage points in the median, but by 19 to 28 in copper, TiN and AuAl₂, and in an earlier test by 38 in VN."}, "notes": ["The spectrum is that of independent particles, without local fields or spin–orbit coupling. The free electrons' damping isn't calculated, but taken as 0.1 eV. The transitions between bands are smeared by 0.1 eV, and their lifetimes, which would smooth peaks and dips, are left out.", "A reflectance is a flat surface's at normal incidence, and the colour is that of its mirror reflection in daylight. They and ε are means over polarisations. The film is free-standing and has that mean ε, and the sunlight is AM1.5G. The sphere is far smaller than the wavelength, and a value for a range is a mean over photon energy. The dip is the lowest clear local minimum from 390 to 750 nm, and its place is only rough.", "The lowest plasmon is taken as the first energy at which ε₁ rises through zero with an ε₂ under 2, or under 5 if that zero is sharp. The strongest peak of energy loss can lie far higher. Over 8 eV ε₁ often grazes zero, so the plasmon can be many eV wide, and another zero could have counted. Its energy hasn't been tested against measurement."], "structure": {"cell": {"a": 4.918, "b": 14.697, "c": 11.864}, "sites": [["Rb", "4c", 0, 0.2533, 0.25], ["Sn", "4a", 0, 0, 0], ["Ge", "4c", 0, 0.5267, 0.25], ["Te", "4c", 0, 0.9412, 0.25], ["Te", "8f", 0, 0.3672, 0.5693]], "relaxed_in": "r²SCAN+rVV10", "starting_structure": "a calculated one from the Open Quantum Materials Database"}, "values": {"unscreened_plasma_energy_of_free_electrons_eV": 1.88, "least_unscreened_plasma_energy_over_polarisations_eV": 0.5, "polarisation_of_plasmon_and_onset": "along a", "lowest_plasmon_eV": 12.42, "interband_onset_eV": null, "reflectance_percent": {"450 nm": 37, "550 nm": 34, "633 nm": 35, "650 nm": 35}, "permittivity_at_633_nm": {"ε1": 10, "ε2": 8.9}, "dip_in_reflectance": {"wavelength_nm": 720, "reflectance_percent": 32}, "interband_ε2": {"0.5 eV": 4.7, "0.75 eV": 1.7, "1 eV": 2.2, "1.25 eV": 6.8, "1.5 eV": 9.8, "2 eV": 8.9, "3 eV": 13, "5 eV": 8.5}, "colour_CIELAB": {"L*": 65, "a*": 1, "b*": -4, "C*": 4}, "sunlight_absorbed_by_an_opaque_piece_percent": 65, "daylight_through_a_10_nm_film_percent": 43, "width_of_hyperbolic_range_eV": 0.27, "absorption_of_a_small_sphere_in_water_um2_per_um3": {"400 to 700 nm": 8.1, "700 to 1350 nm": 3.3}, "mean_interband_ε2_from_800_to_2500_nm": 4.9}, "ground_state": {"method": "r²SCAN+rVV10", "program": "dft", "energy_above_hull_meV_per_atom": 42, "magnetic_order": "none"}, "notes_on_the_results": {"notes": ["The free electrons' plasma energy is 1.88 eV (2.9 along a, 0.5 along b and 1.4 along c). The plasmon is given for light polarised along a, where the crystal conducts best. That polarisation's ε₁ first rises through zero at 0.69 eV, but with an ε₂ of 6.4 that is too damped to count as a plasmon. The lowest zero that is sharp, or has little loss, is the plasmon at 12.42 eV.", "Up to 8 eV, the mean ε₂ of the transitions between bands has local peaks of 11 at 1.4 eV and 14 at 3.1 eV. For light polarised along a, the ε₂ of the transitions between bands is already over 1 at 0.3 eV, the lowest energy that is looked at, so no onset is given. A clear window, in which it stays under 1 just above the plasmon, is looked for only where the plasmon lies under 5 eV.", "At 633 nm, by axis, ε is 9.7 + 11i along a, 9.3 + 3.0i along b and 11 + 13i along c. Depending on the polarisation, it reflects 38% along a, 27% along b and 41% along c, a contrast of 14 points.", "Between 0.5 and 5 eV, a small sphere of it in water absorbs with its most prominent peak at 0.63 eV, where its cross-section for each volume is 4.9 μm² per μm³ and ε is −3.4 + 6.9i for the polarisation that absorbs most. By 5 eV that cross-section has risen further, to 64. The sphere's plasmon needs ε₁ near −3.5 and a small ε₂.", "From 0.3 eV, the lowest energy that is looked at, to 0.57 eV the crystal is hyperbolic: ε₁ is negative for one polarisation and positive for another, and in both larger in size than ε₂. The loss matters least at 0.34 eV, where ε is −50 + 22i along a, 6.2 + 0.67i along b and 2.4 + 22i along c. Its upper end is set by the negative ε₁, and just beyond it ε is −7.0 + 7.6i along a."]}, "run_times": {"this_property": ["r²SCAN+rVV10 single point with independent-particle optics (12 atoms, 162 k-points, 199 bands, k·p interpolation between the k-points): 83 s on 16 vCPUs (Intel Xeon)."]}}